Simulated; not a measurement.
{"material": "I4₁/amd Sn(101) on P6₃/mmc TaS₂(0001)", "family": "joints between two conductors", "design": {"substrate": "TaS2", "film": "Sn", "fit": 1}, "method": "One abrupt interface between two stoichiometric slabs in vacuum, at 0 K, with the film strained to the substrate. Indices are on the axes of each space group's standard setting. Each crystal was relaxed beforehand in r²SCAN+rVV10 in VASP. The learned potential PET-MAD ranked its faces and endings, and with D3 chose the arrangement, and but for magnetic metals and some other magnets set the film's thinning and inner displacements and each slab's far face, which DFT holds as they are. r²SCAN+rVV10 in our DFT code (PAW, 480 eV, dipole correction) relaxed up to 6 Å on each side of the interface, and the same atoms of each slab alone, for up to three pairs of endings. The values are those of the pair with the highest work of separation less the cost of its two cuts, which is the potential's less what the bare slabs gain in DFT.", "check_against_measurements": {"summary": "The works were compared with published values for 30 pairs. The 6 pairs of solid elements, whose values rest on estimated surface energies, were 0.27 J/m² off (root mean square), but the 24 of a metal on a carbide, nitride or boride, mostly measured as liquid drops and then raised by 28% (the median by which the solid metals' calculated surface energies exceed their liquids' measured surface tensions), were 1.3 J/m² too high on average, and their differences hardly beat predicting none (1.15 against 1.26 J/m²). The work functions of 41 faces, nearly all of elements, were 0.31 eV off, and 0.11 eV too low on average. Works between other compounds, and the distance, are unchecked. About a fifth of the library was added after this comparison: most of its magnets, ordered alloys and semimetals, every crystal of over 24 atoms, and those with Pr, Nd or a noble gas.", "properties": {"work of separation": {"bar": "missed, with an error in a change of 1.18 J/m², against a bar of 0.45 and 1.44 for predicting no change", "least_change_taken_as_resolved": "1.45 J/m²"}, "contact potential": {"bar": "missed, with an error in a change of 0.41 eV, against a bar of 0.30 and 0.82 for predicting no change", "least_change_taken_as_resolved": "0.45 eV"}}}, "warnings": ["Nothing tests how far the two crystals would react in time, or whether this interface could be grown. Other faces, endings or oxygen contents can give very different values."], "substrate": {"formula": "TaS2", "space_group": "P6_3/mmc", "lattice_lengths_A": [3.322, 3.322, 12.152], "face": "(0001)", "cells_in_the_ending": 1, "outer_planes_before_relaxing": "S, Ta at 1.6 Å", "on_the_relaxed_bare_face": "each element's outermost atom lies at a depth of 0.0 Å for S and 1.6 Å for Ta", "bare_work_function_eV": 6.13}, "film": {"formula": "Sn", "space_group": "I4_1/amd", "lattice_lengths_A": [5.836, 5.836, 3.185], "face": "(101)", "cells_in_the_ending": 1, "outer_planes_before_relaxing": "Sn, Sn at 0.7 Å, Sn at 2.8 Å", "note": "The lattice lengths are the unstrained crystal's, and the bare levels the strained film's.", "bare_work_function_eV": 4.35}, "fit": "2 cells of Sn(101) on 4 of TaS₂(0001), with [010] along [1-100], in 38.2 Å² and 44 atoms; the film is strained by −0.1% and −1.4% in the plane and +0.9% along its normal", "values": {"work_of_separation_J_per_m2": 0.95, "shortest_distance_across_A": 2.66, "contact_potential_eV": -1.78}, "standard_errors": {}, "definitions": {"work_of_separation_J_per_m2": "The energy to part the interface into two relaxed slabs, with the film still strained.", "shortest_distance_across_A": "The shortest distance between an atom of the substrate and one of the film.", "contact_potential_eV": "The film's work function less the substrate's, on the bare faces that join."}, "search": ["the learned potential PET-MAD, with D3's dispersion, relaxed 32 placings, and has a work of separation of 0.94 J/m² for this one", "TaS₂ ends, before relaxing and in one cell of its face, in S, Ta at 1.6 Å", "Sn ends, before relaxing and in one cell of its face, in Sn, Sn at 0.7 Å, Sn at 2.8 Å"], "other_endings": [], "bonding": "shortest distance across 2.66 Å (Sn–S, the film's atom first); contacts within 1.17 times their covalent radii and 0.7 Å of both atoms' shortest: Sn–S 7.8 per nm² at 2.66–2.83 Å", "structure": {"cell_A": [[0.0, 5.754, 0.0], [-6.644, 0.0, 0.0], [0.0, 0.0, 38.4]], "symbols": "S Ta S S Ta S S Ta S S Ta S S Ta S S Ta S S Ta S S Ta S Sn Sn Sn Sn Sn Sn Sn Sn Sn Sn Sn Sn Sn Sn Sn Sn Sn Sn Sn Sn", "substrate_atoms": 24, "positions_from_the_learned_potential_A": [[-3.33, 1.92, 7.49], [-3.32, 0.01, 9.05], [-3.32, 1.93, 10.6], [-1.66, 0.97, 13.54], [-3.32, 0.01, 15.08], [-1.65, 0.97, 16.62], [-4.99, 4.8, 7.49], [-4.99, 2.88, 9.05], [-4.98, 4.81, 10.6], [-3.33, 3.85, 13.54], [-4.98, 2.89, 15.08], [-3.33, 3.85, 16.65], [-0.01, 1.92, 7.49], [-0.0, 0.01, 9.05], [-0.0, 1.93, 10.6], [-4.98, 0.97, 13.55], [-0.01, 0.01, 15.07], [-4.98, 0.97, 16.62], [-1.67, 4.8, 7.49], [-1.66, 2.88, 9.05], [-1.66, 4.81, 10.6], [-0.01, 3.84, 13.54], [-1.68, 2.88, 15.08], [-0.01, 3.85, 16.6], [-0.72, 0.99, 30.91], [-3.6, 0.99, 30.18], [-5.94, 0.99, 28.19], [-2.22, 0.99, 27.42], [-4.43, 0.99, 25.35], [-0.72, 0.99, 24.61], [-2.95, 0.99, 22.53], [-5.89, 0.99, 21.86], [-1.33, 1.01, 19.42], [-4.34, 1.0, 19.25], [-4.05, 3.86, 30.91], [-0.28, 3.86, 30.18], [-2.62, 3.87, 28.19], [-5.54, 3.87, 27.42], [-1.11, 3.87, 25.35], [-4.04, 3.87, 24.61], [-6.23, 3.87, 22.47], [-2.52, 3.87, 21.92], [-4.05, 3.88, 19.36], [-0.39, 3.88, 19.25]], "relaxed_positions_A": [[-3.33, 1.92, 7.49], [-3.32, 0.01, 9.05], [-3.32, 1.93, 10.6], [-1.64, 0.96, 13.54], [-3.29, -0.03, 15.08], [-1.61, 0.97, 16.62], [-4.99, 4.8, 7.49], [-4.99, 2.88, 9.05], [-4.98, 4.81, 10.6], [-3.3, 3.84, 13.52], [-4.93, 2.9, 15.08], [-3.29, 3.84, 16.67], [-0.01, 1.92, 7.49], [-0.0, 0.01, 9.05], [-0.0, 1.93, 10.6], [-4.95, 0.97, 13.56], [0.03, -0.01, 15.06], [-4.95, 0.97, 16.63], [-1.67, 4.8, 7.49], [-1.66, 2.88, 9.05], [-1.66, 4.81, 10.6], [0.03, 3.82, 13.54], [-1.66, 2.89, 15.06], [0.01, 3.83, 16.61], [-0.72, 1.03, 30.88], [-3.59, 1.03, 30.15], [-5.93, 1.03, 28.16], [-2.21, 1.03, 27.39], [-4.43, 1.03, 25.31], [-0.71, 1.03, 24.58], [-2.93, 1.02, 22.5], [-5.88, 1.01, 21.79], [-1.32, 1.0, 19.43], [-4.24, 1.01, 19.2], [-4.04, 3.9, 30.88], [-0.27, 3.9, 30.15], [-2.61, 3.91, 28.16], [-5.53, 3.91, 27.39], [-1.11, 3.91, 25.31], [-4.03, 3.91, 24.58], [-6.18, 3.89, 22.4], [-2.53, 3.9, 21.92], [-4.48, 3.89, 19.71], [-0.69, 3.88, 19.17]], "largest_force_eV_per_A": 0.064}, "run_times": ["structure search with the learned potential PET-MAD and D3 (44 atoms): 77 s on 16 vCPUs (Intel Xeon).", "r²SCAN+rVV10 relaxation of a slab in our DFT code, 3 runs (20 to 44 atoms): 43 to 209 s each on 16 vCPUs (AMD EPYC, Intel Xeon).", "r²SCAN+rVV10 single point of a slab in our DFT code, 3 runs (20 to 44 atoms): 14 to 52 s each on 16 vCPUs (AMD EPYC)."]}